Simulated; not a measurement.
{"formula": "BaRu2As2", "space_group": "I4/mmm", "property": "vacancy", "of": {"defect": "Ru vacancy", "charge": 0}, "method": {"name": "r²SCAN supercell, relaxed in a fixed cell", "program": "dft", "known_error": "In 25 pure metals the vacancy's energy was 0.3 eV from the measured one on average and up to 1.1 eV off; no alloy or metallic compound was checked, and of magnetic compounds only two oxides, whose O vacancies were 0.3 and 0.9 eV too high."}, "notes": ["It is in a supercell of 50 atoms that repeats every 9.3 Å.", "In the compound the chemical potential of Ru is at most its element's, and wherever it is lower, the vacancy costs less by as much."], "values": {"formation_energy_with_its_atom_put_in_its_element_eV": 1.16, "the_same_with_no_atom_moved_eV": 1.29, "element_as": "hcp Ru (space group P6_3/mmc)", "change_of_net_moment_muB": 0.0}, "structure": {"cell": {"a": 4.163, "c": 12.396}, "sites": [["Ba", "2a", 0, 0, 0], ["Ru", "4d", 0, 0.5, 0.25], ["As", "4e", 0, 0, 0.349]], "relaxed_in": "r²SCAN", "starting_structure": "a calculated one from the Materials Project"}, "ground_state": {"method": "r²SCAN", "program": "dft", "energy_above_hull_meV_per_atom": 0, "magnetic_order": "none"}, "notes_on_the_results": {"notes": ["Relaxing moves the nearest atoms: 4 As by 0.11 Å inwards.", "A learned potential (PET-OMat) gave DFT its first guess, and found no other low minimum by pushing the atoms around this vacancy."]}, "run_times": {"this_property": ["The learned potential PET-OMat, relaxations of a supercell with a vacancy (49 atoms, 1 defect position): 27 s on 16 vCPUs (AMD EPYC).", "r²SCAN relaxation in a fixed cell, 2 runs (18 k-points): 2.0 min (49 atoms, 5 steps) and 2.0 min (50 atoms, 4 steps) on 16 vCPUs (Intel Xeon).", "r²SCAN single point, 5 runs: from 43 s (5 atoms, 1,750 k-points) to 6.6 min (49 atoms, 175 k-points) on 16 vCPUs, summing to 14 min.", "r²SCAN single point (5 atoms, 180 k-points): 18 s on 4 vCPUs (Intel Xeon).", "Together these used 4.8 vCPU-hours.", "Its runs, timed or not, include those on the perfect crystal, but not any shared ones behind its element's energy."]}}